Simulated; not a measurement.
{"formula": "NdMgSn", "space_group": "I4/mmm", "property": "orbital make-up of the electronic states", "method": {"name": "r²SCAN, with Löwdin's projections of the states", "program": "our DFT code", "known_error": "In our tests on 61 crystals, our DFT code and VASP agreed within 0.05 eV on a centre and 1 point on a share nine times in ten, but another choice of orbitals often changes a share by 10 to 60% of itself, and typically moves a centre by 0.1 eV, or by 0.3 for an early metal's d and 0.7 for a metal's p."}, "notes": ["Our DFT code projects the states on free atoms' orbitals, made orthogonal by Löwdin's method, and our own script averages over energy, so counts and shares are approximate.", "A shell's centre is the mean energy of the middle 80% of its filled states, over all its element's atoms, and its marks are the means around their 10% and 90% points. Its count includes its share of the bonds, so a formally empty shell has one too.", "Energies are from the Fermi level, and states are counted down to −17 eV. A shell may have gaps between its marks, so its centre is a mean and needn't be a level. Weight in a distant band can pull a mark far out, and the centre too.", "Densities of states are of both spins, and are converged to about 5%, except beside narrow peaks and in dips. Those at the Fermi level are averaged over about 0.1 eV, so beside a steep edge they take in its tail.", "The rest of the states lies in shells that aren't named, such as most elements' outer s, or in no orbital, as between the atoms. Most metals' empty p shells aren't projected on, so their neighbours' counts and shares take in part of that weight.", "The d shell of Nd is wide enough to take in part of the neighbours' states, so its weight in the filled states and at the Fermi level can be too high.", "These states are calculated without spin–orbit coupling, which would split Sn 5p.", "The remaining notes are on the crystal's structure and ground state.", "Nd is calculated as trivalent, with its 4f electrons held in the core, so their moment and levels are left out. Its PAW file is pslibrary's, regenerated with an added f projector that was set by agreement with VASP.", "The ground state's values with spin–orbit coupling are our DFT code's without it, plus the changes that VASP finds in r²SCAN, since our DFT code can't add it with our PAW files that hold 4f electrons in the core."], "caution": "The crystal's structure or ground state is in some doubt; see the notes after the results.", "structure": {"cell": {"a": 4.501, "c": 16.217}, "sites": [["Nd", "4e", 0, 0, 0.1649], ["Mg", "4c", 0, 0.5, 0], ["Sn", "4e", 0, 0, 0.3669]], "relaxed_in": "r²SCAN", "starting_structure": "a calculated one from the Materials Project"}, "values": {"filled_shells": {"Nd 5d": {"electrons_per_atom": 2.4, "centre_eV": -1.56, "lower_mark_eV": -5.2, "upper_mark_eV": -0.3}, "Sn 5s": {"electrons_per_atom": 1.5, "centre_eV": -7.27, "lower_mark_eV": -8.0, "upper_mark_eV": -5.0}, "Sn 5p": {"electrons_per_atom": 3.4, "centre_eV": -1.88, "lower_mark_eV": -3.6, "upper_mark_eV": -0.7}}, "states_at_the_fermi_level_per_eV_per_atom": 0.39, "mean_states_per_eV_per_atom_in_ranges_from_the_fermi_level": {"−1.5 to 0 eV": 0.72, "−0.3 to 0 eV": 0.39, "0 to 0.3 eV": 0.36, "0 to 1.5 eV": 0.37}, "shares_at_the_fermi_level_percent": {"Nd 5d": 65, "Sn 5p": 21, "Sn 5s": 1, "the rest": 13}, "states_at_the_fermi_level_per_eV_per_atom_of_its_element": {"Nd 5d": 0.76, "Sn 5s": 0.011, "Sn 5p": 0.25}}, "ground_state": {"method": "r²SCAN", "program": "our DFT code", "energy_above_hull_meV_per_atom": 0, "magnetic_order_without_4f_moments": "none"}, "notes_on_the_results": {"notes": ["Within 1.5 eV of the Fermi level the density of states, per eV and atom and averaged over about 0.1 eV, is highest (1.08) at −0.95 eV. It stays above half of that from −1.88 to −0.53 eV, which reaches beyond those 1.5 eV. Within 1.5 eV of the Fermi level it is lowest (0.29) at +0.45 eV.", "The remaining notes are on the crystal's structure and ground state.", "Learned potentials relaxed some other structures of this formula and put them higher, and DFT didn't calculate them, so one may still be lower."]}, "run_times": {"this_property": ["Our DFT code, r²SCAN single point with density of states (6 atoms, 8×8×8 k-mesh, 15×15×15 k-mesh for the density of states): 19 s on 16 vCPUs (AMD EPYC)."]}}